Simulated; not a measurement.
{"formula": "Ac5W2O12", "space_group": "P1", "property": "relaxed structure and formation energy", "method": {"name": "r²SCAN+U (U = 3 eV on W)", "program": "dft", "known_error": "On oxides and halides with a U in our tests, it missed measured formation enthalpies by 0.03 eV per atom and volumes by 1% on average."}, "notes": ["DFT took every step of the relaxation. No distortion of lower symmetry was looked for, except any that an order of spins or orbitals brings, so the crystal may be unstable against one.", "The values with spin–orbit coupling rest on a further run, with no atom moved and the spins started along c. All the others leave it out.", "The hull is built from a list of measured and predicted phases of these elements, in the same method. Most of those were relaxed by a learned potential and then loosely by DFT, which in a few left the potential's cell as it was.", "The energies of the metals with a U, and of O₂, F₂ and Cl₂, each have a shift that is fitted to measured formation enthalpies.", "A label such as Ac1 counts that element's sites, in the structure's order.", "The formation energy is relative to fcc Ac, W's fitted energy and O₂'s fitted energy.", "Our list of phases has no other structure of this formula, so none was compared.", "Actinium has no stable isotope, so this crystal is radioactive.", "Its gap is called direct or indirect in the zone of the magnetic cell, which is twice as large as the crystal's primitive cell and folds its bands.", "The formation energy isn't corrected for spin–orbit coupling.", "The gap in r²SCAN+U may be too narrow, but a U on Mo or W can also open a gap in a crystal that is really a metal.", "The magnetic orders were compared without spin–orbit coupling, which is strong on W, and can change which is lowest.", "r²SCAN+U can choose the wrong magnetic order, or give one to a crystal that really has none.", "With a U, an order of the d orbitals can distort a crystal far more than it really does."], "caution": "Some of these results are doubtful; see the notes after them.", "values": {"formation_energy_eV_per_atom": -3.258, "energy_above_hull_meV_per_atom": 33, "band_gap_eV": 1.74, "gap_is_direct": false, "least_direct_gap_eV": 1.85, "density_g_per_cm3": 8.71, "volume_Å3_per_atom": 17.0, "magnetic_order": "antiferromagnetic", "kind_of_order_is_decided_in_this_method": true, "net_moment_μB_per_formula_unit": 0.0, "band_gap_with_spin_orbit_eV": 1.7, "dimensions_of_bonding": 3, "is_polar": true, "nearest_neighbours_Å": {"W–O": 1.9, "Ac–O": 2.51}, "neighbours": {"Ac1, Ac2, Ac4 and Ac5": "7 O at 2.51 to 2.69 Å", "Ac3": "6 O at 2.52 to 2.67 Å [AcO₆ octahedron, angles 77 to 103°]", "W1": "6 O at 2.01 to 2.14 Å [WO₆ octahedron, angles 76 to 102°]", "W2": "6 O at 1.90 to 2.09 Å [WO₆ octahedron, angles 77 to 99°]", "O1, O6, O8 and O11": "1 W at 1.90 to 2.01 Å and 3 Ac at 2.53 to 2.69 Å", "O2, O5, O7 and O12": "4 Ac at 2.51 to 2.55 Å", "O3 and O4": "2 W at 1.99 to 2.11 Å (94 to 96° apart) and 1 Ac at 2.62 to 2.67 Å", "O9 and O10": "2 W at 2.09 to 2.14 Å (103 to 104° apart) and 2 Ac at 2.54 to 2.57 Å"}, "shortest_distances_of_other_pairs_Å": {"W–W": 3.02, "Ac–W": 3.56, "Ac–Ac": 3.82}, "lowest_mixture_of_other_formulas": [{"formula": "Ac2WO6", "space_group": "P2_12_12_1", "share_of_atoms": 0.711, "formation_energy_eV_per_atom": -3.266, "structure_is_by_analogy": true}, {"formula": "Ac2O3", "space_group": "P-3m1", "share_of_atoms": 0.263, "formation_energy_eV_per_atom": -3.688, "structure_is_from": "the Materials Project"}, {"formula": "W", "share_of_atoms": 0.026}], "energy_above_that_mixture_meV_per_atom": 33}, "structure": {"cell": {"a": 6.331, "b": 7.355, "c": 8.045, "alpha": 74.51, "beta": 89.99, "gamma": 64.54}, "sites": [["Ac", "1a", 0, 0, 0], ["Ac", "1a", 0.0009, 0.0085, 0.5225], ["Ac", "1a", 0.31, 0.3863, 0.6683], ["Ac", "1a", 0.6137, 0.7711, 0.3314], ["Ac", "1a", 0.6231, 0.7646, 0.8086], ["W", "1a", 0.0619, 0.3859, 0.1693], ["W", "1a", 0.5384, 0.3857, 0.1655], ["O", "1a", 0.1995, 0.0699, 0.2404], ["O", "1a", 0.2173, 0.0719, 0.7488], ["O", "1a", 0.3066, 0.3826, 0.3373], ["O", "1a", 0.3094, 0.3885, 0.9933], ["O", "1a", 0.4038, 0.6959, 0.5875], ["O", "1a", 0.4139, 0.6851, 0.0924], ["O", "1a", 0.713, 0.0769, 0.7444], ["O", "1a", 0.7137, 0.0865, 0.2408], ["O", "1a", 0.7911, 0.3896, 0.3297], ["O", "1a", 0.8013, 0.3828, 0.0074], ["O", "1a", 0.8839, 0.7014, 0.0882], ["O", "1a", 0.903, 0.7003, 0.5837]], "relaxed_in": "r²SCAN+U (U = 3 eV on W)", "before_relaxation": {"source": "a calculated one from the Alexandria database", "space_group": "C2/m", "cell": {"a": 13.365, "b": 6.428, "c": 8.036, "beta": 107.09}, "sites": [["Ac", "2a", 0, 0, 0], ["Ac", "4i", 0.3055, 0, 0.6654], ["Ac", "4i", 0.3088, 0, 0.1416], ["W", "4h", 0, 0.2437, 0.5], ["O", "4i", 0.0008, 0, 0.6678], ["O", "4i", 0.4983, 0, 0.6668], ["O", "8j", 0.1551, 0.2483, 0.0794], ["O", "8j", 0.1563, 0.2651, 0.5771]]}}, "notes_on_the_results": {"notes": ["The crystal's structure is within 0.1 Å of space group C2.", "The crystal's relaxation began in space group C2/m with 19 atoms in the primitive cell, and didn't keep that symmetry.", "Through their 7 O, Ac1 and Ac4 each share edges with 6 Ac and 2 W, and corners with 3 Ac and 2 W. Through their 7 O, Ac2 and Ac5 each share edges with 7 Ac and 2 W, and corners with 3 Ac. Through its 6 O, Ac3 shares edges with 2 Ac, and corners with 8 Ac (Ac–O–Ac 120 to 124°) and 4 W. Through its 6 O, each W shares edges with 4 Ac and 2 W, and corners with 4 Ac.", "Started from a learned potential's guess instead, DFT relaxes the crystal into another form, which isn't clearly lower.", "The lowest calculated mixture of competing phases rests on the fitted energy of W, with which that metal's compounds are usually off by 0.1 eV for each of its atoms, and seldom by over 0.3. Alloys and other metal-rich compounds of W are left out in r²SCAN+U, and one of them might lower the mixture.", "Against the structure on which the magnetic orders were first compared, the lowest one's relaxation strains the crystal by up to 1.2% and shifts atoms by up to 0.08 Å.", "Occupations of the d shells' natural orbitals, out of 1 for each spin, with U = 3 eV on W: W2, majority 0.96, 0.40, 0.34, 0.31, 0.30 and minority 0.37, 0.34, 0.27 × 2, 0.19; W1, majority 0.96, 0.95, 0.36, 0.31, 0.25 and minority 0.33, 0.29, 0.20, 0.16, 0.13.", "The electrons with a U may settle in several states, and this is the lowest that a search found in this cell. The orbitals with a U have less symmetry than the starting structure, and the atoms were free to follow.", "A U works against bonds between atoms of Mo or W, and favours moments in their place. In our tests the U stretched the Mo–Mo pairs of four halides 0.6 to 0.7 Å beyond their measured lengths, which r²SCAN alone missed by 0.2 to 0.3. It stretched two other crystals' by 0.2, and left several as they were. In this crystal, atoms of Mo or W have moments, and their polyhedra share edges or faces. Not all such neighbours really bond. But if these do, their moments, their couplings and the gap may be false, and a form with shorter bonds may be more stable. An oxide may also seem much more stable than it is: of 36 with such moments, the U lowered the energy above the hull in 28, and by over 100 meV per atom in 11."]}, "run_times": {"relaxation_and_ground_state": ["The learned potential PET-MAD, first guess at the structure, which DFT may not use (19 atoms): 16 s on 4 vCPUs (Intel Xeon).", "r²SCAN+U single point, 21 runs (19 atoms): from 30 s (30 k-points, light settings) to 3.5 min (30 k-points, spin-polarised) on 4 vCPUs (Intel Xeon), summing to 42 min.", "r²SCAN+U single point, 28 runs (spin-polarised): from 16 s (38 atoms, 15 k-points, light settings) to 3.2 min (76 atoms, 2×2×2 k-mesh, light settings) on 16 vCPUs, summing to 37 min.", "r²SCAN+U relaxation, 15 runs: from 54 s (19 atoms, 3×3×3 k-mesh, spin-polarised, 2 steps) to 84 min (38 atoms, 18 k-points, spin-polarised, 27 steps) on 16 vCPUs, summing to 3.3 h.", "r²SCAN+U search for the lowest filling of the orbitals, 2 runs (19 atoms, 15 k-points, spin-polarised, light settings): 6.4 to 13 min each on 4 vCPUs (Intel Xeon).", "r²SCAN+U search for the lowest filling of the orbitals (38 atoms, 6 k-points, spin-polarised, light settings): 58 s on 16 vCPUs (Intel Xeon).", "r²SCAN+U relaxation, unconverged (38 atoms, 18 k-points, spin-polarised, 30 steps): 56 min on 16 vCPUs (Intel Xeon).", "r²SCAN+U single point with band energies, 3 runs (38 atoms, spin-polarised): from 4.0 min (12 k-points, bands at 13 k-points) to 25 min (72 k-points, bands at 78 k-points) on 16 vCPUs, summing to 40 min.", "r²SCAN+U+SOC single point with band energies (38 atoms, 12 k-points, bands at 13 k-points): 20 min on 32 vCPUs (Intel Xeon).", "Together these used 103 vCPU-hours."]}}